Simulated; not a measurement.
{"formula": "LiLa2RuO6", "space_group": "P2_1/c", "property": "altermagnetism and spin splitting", "method": {"name": "r²SCAN", "program": "dft", "known_error": "Its classing of a given order agreed with a second analysis for all 137 antiferromagnets in our tests, so it is as sure as the calculated order and structure."}, "notes": ["These values belong to the calculated collinear order, which may well not be the real one, and another order would have others.", "The remaining notes are on the crystal's structure and ground state.", "r²SCAN can choose the wrong magnetic order, or give one to a crystal that really has none."], "caution": "The crystal's structure or ground state is in some doubt; see the notes after the results.", "structure": {"cell": {"a": 5.548, "b": 5.648, "c": 9.599, "beta": 125.25}, "sites": [["Li", "2a", 0, 0, 0], ["La", "4e", 0.2404, 0.047, 0.7489], ["Ru", "2d", 0.5, 0, 0.5], ["O", "4e", 0.1769, 0.1981, 0.4589], ["O", "4e", 0.2604, 0.7184, 0.4565], ["O", "4e", 0.338, 0.0195, 0.2582]], "relaxed_in": "r²SCAN", "starting_structure": "a measured one from the Crystallography Open Database"}, "values": {"is_altermagnet": false, "largest_spin_moment_within_a_sphere_μB": 1.55, "best_other_order_less_best_altermagnet_meV_per_magnetic_atom": -2.1}, "measured": ["Measured: ordered moment 2.2 μB (for Ru, give or take 0.2, by neutron diffraction).", "Measured: ordered moment 2.2 μB (powder, for Ru, neutron diffraction)."], "ground_state": {"method": "r²SCAN", "program": "dft", "energy_above_hull_meV_per_atom": 0, "magnetic_order": "antiferromagnetic"}, "notes_on_the_results": {"notes": ["In the calculated order, spins are opposed in all of the Ru–Ru pairs at 5.55 Å and in half at 5.57 Å. The real crystal's pattern can be another.", "It isn't an altermagnet, since a translation takes one spin's atoms to the other's, which makes the two spins' bands the same at every k-point. Of the orders that were searched, the best altermagnet lies 2.1 meV per Ru higher. That compares the best order of each sort on the structure and k-points of the search's rougher runs, and so leaves out what each gains by relaxing. The two oppose about the same shares of the near pairs of spins, so a list of orders by those shares may show them as one.", "The remaining notes are on the crystal's structure and ground state.", "Without a U, the gap in r²SCAN of a compound with moments on an open d shell can be several times too narrow.", "The ground state leaves out spin–orbit coupling, which is strong on Ru, and can change or remove the moments, and with them the order and any gap."]}}